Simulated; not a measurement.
{"formula": "Y5Si3", "space_group": "P6_3/mcm", "property": "relaxed structure and ground state", "method": {"name": "vdW-DF3-opt2", "program": "VASP 6.6.1", "in_general": "The crystal is relaxed with density functional theory in VASP, a plane-wave PAW code, using vdW-DF3-opt2, a nonlocal van der Waals functional, with spin. DFT starts from a learned potential's guess (PET-MAD or PET-OMat) where that lies near the starting structure, and from the starting structure too where the guess goes far. A few collinear magnetic orders are tried wherever a moment survives, and the relaxation keeps the starting symmetry unless such an order lowers it. All this is at 0 K, for perfectly ordered crystals, without zero-point energy, spin–orbit coupling or a Hubbard U. VASP gives the energies, forces and stresses, and our own optimiser moves the atoms and the cell, with the stress corrected for the finite cutoff."}, "structure": {"cell": {"a": 8.408, "c": 6.32}, "sites": [["Y", "4d", "1/3", "2/3", 0], ["Y", "6g", 0.2438, 0, 0.25], ["Si", "6g", 0.6058, 0, 0.25]], "relaxed_in": "vdW-DF3-opt2", "starting_structure": "a calculated one from the Materials Project", "before_relaxation": {"space_group": "P6_3/mcm", "cell": {"a": 8.453, "c": 6.401}, "sites": [["Y", "4d", "1/3", "2/3", 0], ["Y", "6g", 0.2434, 0, 0.25], ["Si", "6g", 0.6061, 0, 0.25]]}}, "values": {"volume_Å3_per_atom": 24.18, "density_g_per_cm3": 4.54, "formation_energy_eV_per_atom": -0.76, "band_gap_eV": 0.0, "magnetic_order": "none"}, "notes_on_the_results": {"notes": ["Relaxed Y₅Si₃: space group P6_3/mcm, 16 atoms in the primitive cell, 24.18 Å³ per atom, 4.54 g/cm³", "Neighbours: Y1 has 6 Si at 3.03 Å and 8 Y (2 at 3.16 and 6 at 3.61 Å). Y2 has 5 Si (2 at 2.90, 1 at 3.04 and 2 at 3.40 Å) and 10 Y (2 at 3.55, 4 at 3.61 and 4 at 3.77 Å). Si has 9 Y at 2.90 to 3.40 Å. The shortest Si–Si distance is 3.63 Å.", "Formation energy: −0.760 eV per atom, from hcp Y (space group P6_3/mmc) and Si (space group Fd-3m).", "Magnetism: no moments. No lower state came from starting with parallel spins.", "Band gap (vdW-DF3-opt2): none, so it is a metal. The density of states at the Fermi level, averaged over about 0.1 eV, is 0.58 per eV per atom."]}, "run_times": {"this_calculation": ["VASP, vdW-DF3-opt2 single point, 4 runs (16 atoms): from 1.7 min (80 k-points, spin-polarised, light settings) to 3.4 min (80 k-points, light settings) on 32 vCPUs (Intel Xeon), summing to 9.3 min.", "The learned potential PET-OMat, finite-difference Hessian to precondition DFT's relaxation (16 atoms): 9 s on 4 vCPUs (AMD EPYC).", "VASP, vdW-DF3-opt2 relaxation (16 atoms, 80 k-points, 7 steps): 10 min on 32 vCPUs (Intel Xeon).", "VASP, vdW-DF3-opt2 single point with band energies (16 atoms, 175 k-points, bands at 64 k-points): 2.7 min on 32 vCPUs (Intel Xeon).", "Together these used 12 vCPU-hours."]}}